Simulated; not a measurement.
{"material": "amorphous Bi₂O₃", "nominal_atomic_percent": {"Bi": 40.0, "O": 60.0}, "how_its_cells_were_made": "The learned potential PET-MAD-S 1.6 cooled 6 melts of about 100 atoms (starting temperature 3900 to 4200 K) at 86 to 91 K/ps, with its pressure corrected to DFT's, to 45% of their starting temperature, and then to 300 K in a few ps. VASP, in r²SCAN+rVV10 without spin, then relaxed each glass's atoms and volume at 0 K. Springs kept the hot anions from pairing. So fast a quench leaves more disorder than a real glass has, and the composition may really crystallise or unmix.", "cell": "Number 1 of 6. One cell's values scatter about the glass's.", "atoms_in_the_cell": {"Bi": 40, "O": 60}, "structure": {"method": "A learned potential's quench, last relaxed in r²SCAN+rVV10 by our DFT code.", "cubic_cell_side_angstrom": 12.3, "positions_angstrom": {"Bi": [[4.64, 1.64, 9.7], [0.28, 9.13, 10.99], [7.24, 4.61, 5.34], [3.84, 10.83, 11.47], [3.96, 5.66, 7.82], [9.21, 8.37, 0.77], [11.18, 0.1, 12.16], [10.34, 5.37, 4.36], [1.32, 4.01, 10.05], [2.03, 1.81, 0.7], [2.16, 7.79, 3.64], [10.68, 3.42, 7.41], [0.27, 7.02, 8.14], [7.54, 11.54, 0.03], [6.06, 10.86, 8.45], [7.33, 4.16, 8.86], [12.2, 5.95, 1.54], [10.44, 6.07, 10.46], [2.97, 7.24, 0.16], [5.87, 1.71, 6.46], [4.02, 10.67, 5.53], [4.95, 4.39, 11.54], [2.15, 2.18, 6.69], [5.17, 9.65, 2.26], [10.69, 8.69, 4.22], [8.95, 3.21, 12.2], [2.25, 4.12, 3.65], [8.86, 0.82, 9.26], [0.66, 0.58, 9.49], [8.03, 1.88, 2.95], [6.48, 8.04, 10.73], [6.6, 7.8, 4.93], [5.62, 5.88, 2.28], [4.42, 1.05, 3.34], [8.65, 7.08, 7.49], [0.65, 11.04, 5.82], [2.81, 9.44, 8.53], [1.38, 10.97, 2.21], [11.55, 2.42, 2.87], [9.45, 9.64, 9.86]], "O": [[8.6, 1.3, 11.3], [1.34, 7.88, 1.65], [8.79, 7.82, 11.08], [10.76, 7.06, 2.91], [3.89, 1.77, 5.26], [5.55, 12.0, 12.08], [0.39, 9.19, 4.13], [2.91, 12.15, 1.34], [2.16, 9.64, 6.33], [7.19, 3.92, 10.92], [3.07, 9.76, 2.89], [10.75, 4.47, 2.36], [9.32, 3.04, 9.03], [0.08, 1.66, 11.29], [1.55, 11.87, 4.14], [4.28, 9.01, 0.47], [0.54, 9.19, 8.82], [4.25, 11.96, 9.22], [8.29, 5.97, 9.25], [10.03, 1.91, 1.42], [5.26, 6.33, 12.28], [6.36, 7.85, 2.51], [0.36, 6.54, 10.22], [8.28, 6.06, 4.18], [10.54, 7.58, 8.97], [11.4, 5.01, 8.46], [7.61, 8.83, 8.9], [4.35, 2.43, 7.76], [0.85, 5.82, 3.57], [3.63, 6.56, 2.24], [5.11, 5.15, 9.53], [2.34, 8.94, 11.0], [9.9, 10.08, 12.07], [0.63, 11.18, 11.62], [4.75, 9.61, 7.22], [5.78, 11.95, 6.29], [3.43, 2.53, 2.32], [7.46, 3.08, 1.34], [5.49, 6.09, 4.46], [7.08, 9.4, 0.05], [2.79, 4.72, 11.4], [4.88, 9.0, 4.48], [2.4, 2.05, 9.78], [6.63, 1.3, 8.67], [1.0, 3.45, 1.99], [7.91, 11.24, 10.28], [8.92, 4.94, 6.72], [10.88, 7.18, 0.15], [1.03, 2.97, 4.88], [8.8, 3.28, 4.28], [5.06, 9.62, 10.06], [10.76, 7.34, 5.73], [10.77, 12.17, 9.96], [1.87, 0.08, 6.92], [6.62, 6.49, 6.78], [0.39, 0.87, 1.7], [2.16, 4.68, 8.23], [6.08, 2.29, 3.73], [12.28, 2.13, 8.18], [2.88, 7.36, 8.4]]}}, "density": {"method": "The volume that VASP's r²SCAN+rVV10 gave after the learned potential's quench.", "known_error": "It was 4% from the measured density (root mean square) in 45 oxide glasses and dense films.", "g_per_cm3": 8.32}, "thermal_conductivity": {"method": "Calculated by the harmonic theory of Allen and Feldman, in r²SCAN+rVV10 without spin, by our plane-wave PAW DFT code. That relaxed the cell's atoms again at its volume, to 0.003 eV/Å, and found its force constants by perturbation theory, at 500 eV and Γ. They were interpolated to 4×4×4 wavevectors, with the long-ranged forces of the Born charges. A mode's diffusivity sums its couplings to the others by the heat flux, and we gave that sum's delta function a Gaussian's standard deviation of 0.72 meV, which is four spacings of the lower half of the modes. The modes have Bose–Einstein statistics, and the structure is frozen at every temperature. Anharmonicity, the long free paths of sound waves, any electrons' heat and a film's interfaces are left out.", "known_error": "It usually reads low, and it failed its check on films. For about 55 bulk oxide glasses at room temperature, it gave a median 0.8 of the measured value, and 0.65 to 1.1 for eight in ten. About a quarter of those were measured as diffusivities, which we multiplied by our own heat capacities. For 19 oxide and nitride films the median was 0.8 too, but that range was 0.5 to 1.6, and it predicted the changes between one laboratory's films no better than assuming none. In–Zn and In–Ga–Zn oxides read 0.45 to 0.75, and no oxide of Hf or Zr could be checked. Other temperatures are nearly unchecked, and the cold values can be much lower still, as Si₃N₄'s was at 100 K.", "at_300_k_w_per_m_k": 0.475, "along_x_y_and_z_at_300_k_w_per_m_k": [0.512, 0.466, 0.447], "by_temperature_w_per_m_k": {"100 K": 0.258, "150 K": 0.345, "200 K": 0.406, "250 K": 0.447, "300 K": 0.475, "400 K": 0.507, "500 K": 0.524, "600 K": 0.534}}, "dielectric_response": {"method": "Perturbation theory in r²SCAN+rVV10 by our DFT code, on a shifted 2×2×2 mesh, with the ions' part from the harmonic modes at Γ. One soft mode can dominate that part in a cell.", "known_error": "These weren't themselves checked against measurements. In 356 oxide cells both constants were a median 2% above those of a method in VASP, whose static constant erred by about 25% against measured oxides. That one was 1.6 to 1.8 times too high for five of nine films with much La or Zr, and only 0.4 to 0.6 of the four highest measured constants, those of Nb₂O₅, SrTa₂O₆, LaLuO₃ and a bismuth borate.", "electronic_dielectric_constant": 5.16, "static_dielectric_constant": 27.4, "mean_born_charges_e": {"Bi": 3.85, "O": -2.57}}, "run_times": ["r²SCAN+rVV10 relaxation, perturbation theory with a field and Allen–Feldman sums in our DFT code (100 atoms): 1,173 s on 16 vCPUs (AMD EPYC)."]}